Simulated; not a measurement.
{"formula": "RbTl2Sn2I7", "space_group": "Imm2", "property": "relaxed structure and formation energy", "method": {"name": "r²SCAN+rVV10", "program": "our DFT code"}, "notes": ["The values with spin–orbit coupling rest on a further run, with no atom moved. All the others leave it out. In our tests on six compounds, our DFT code and VASP differed by 0.01 eV per atom on average in the coupling's effect on the formation energy.", "The hull is built from a list of measured and predicted phases of these elements, in the same method. Most of those were relaxed by a learned potential and then loosely by DFT, which in a few left the potential's cell as it was.", "Without spin–orbit coupling, which lowers free atoms of Tl, Pb, Bi and Po, the cohesive energy is too high.", "A label such as I1 counts that element's sites, in the structure's order.", "The formation energy is relative to bcc Rb, hcp Tl, grey Sn and solid I₂.", "Our list of phases has no other structure of this formula, so none was compared.", "Without spin–orbit coupling, the gap in r²SCAN+rVV10 of a halide of Tl or Pb is typically about 10% too narrow.", "With spin–orbit coupling a gap in r²SCAN+rVV10 is usually too narrow, so it needn't be nearer the real one than the gap without."], "caution": "Some of these results are doubtful; see the notes after them.", "structure": {"cell": {"a": 6.15, "b": 26.007, "c": 6.781}, "sites": [["Rb", "2a", 0, 0, 0], ["Tl", "4d", 0, 0.2902, 0.541], ["Sn", "4d", 0, 0.3845, 0.9317], ["I", "2b", 0, 0.5, 0.826], ["I", "4d", 0, 0.1202, 0.3628], ["I", "4d", 0, 0.2651, 1.056], ["I", "4d", 0, 0.4135, 0.3434]], "relaxed_in": "r²SCAN+rVV10", "before_relaxation": {"source": "a calculated one from the Alexandria database", "space_group": "Imm2", "cell": {"a": 6.178, "b": 27.434, "c": 7.005}, "sites": [["Rb", "2a", 0, 0, 0], ["Tl", "4d", 0, 0.2865, 0.4735], ["Sn", "4d", 0, 0.3889, 0.9204], ["I", "2b", 0, 0.5, 0.8193], ["I", "4d", 0, 0.1173, 0.3263], ["I", "4d", 0, 0.271, 0.9853], ["I", "4d", 0, 0.4103, 0.3326]]}}, "values": {"formation_energy_eV_per_atom": -0.733, "energy_above_hull_meV_per_atom": 73, "cohesive_energy_eV_per_atom": 2.62, "band_gap_eV": 1.42, "gap_is_direct": false, "least_direct_gap_eV": 1.51, "density_g_per_cm3": 4.96, "volume_Å3_per_atom": 45.19, "magnetic_order": "none", "formation_energy_with_spin_orbit_eV_per_atom": -0.694, "band_gap_with_spin_orbit_eV": 1.2, "least_direct_gap_with_spin_orbit_eV": 1.3, "dimensions_of_bonding": 3, "is_polar": true, "nearest_neighbours_Å": {"Sn–I": 2.89, "Tl–I": 3.35, "Rb–I": 3.79}, "neighbours": {"Rb": "8 I (2 at 3.79, 4 at 3.96 and 2 at 3.98 Å)", "Tl": "5 I at 3.35 to 3.55 Å and 1 Sn at 3.61 Å", "Sn": "5 I at 2.89 to 3.22 Å and 1 Tl at 3.61 Å", "I1": "2 Sn at 3.09 Å (153° apart) and 2 Rb at 3.79 Å", "I2": "2 Sn at 3.11 Å (162° apart) and 1 Rb at 3.98 Å", "I3": "1 Sn at 3.22 Å and 4 Tl (1 at 3.35, 2 at 3.40 and 1 at 3.55 Å)", "I4": "1 Sn at 2.89 Å, 1 Tl at 3.47 Å (Sn–I–Tl 98°) and 2 Rb at 3.96 Å"}, "lowest_mixture_of_other_formulas": [{"formula": "RbSnI3", "space_group": "Pnma", "share_of_atoms": 0.417, "formation_energy_eV_per_atom": -1.028, "structure_is_from": "the Materials Project"}, {"formula": "Tl4SnI6", "space_group": "Pbam", "share_of_atoms": 0.306, "formation_energy_eV_per_atom": -0.679, "structure_is_from": "the Materials Project"}, {"formula": "TlSnI3", "space_group": "Cmcm", "share_of_atoms": 0.278, "formation_energy_eV_per_atom": -0.613, "structure_is_from": "the Materials Project"}], "energy_above_that_mixture_meV_per_atom": 73}, "notes_on_the_results": {"notes": ["DFT reaches this structure both by itself and after a learned potential has taken the relaxation's first steps. No distortion of lower symmetry was looked for, except any that an order of spins or orbitals brings, so the crystal may be unstable against one.", "The crystal's relaxation moved far from the starting structure.", "Through its 5 I, Tl shares edges with 4 Tl and 1 Sn, and corners with 4 Tl (Tl–I–Tl 130 to 158°) and 3 Sn. Through its 5 I, Sn shares an edge with 1 Tl, and corners with 3 Tl and 3 Sn (Sn–I–Sn 153 to 162°). That count leaves out Rb.", "No moments survive from a start with parallel spins.", "The band gap is indirect, from the zone-boundary point k = (0.5, 0.5, 0) to a point near k = (0.43, 0.5, 0.5). The least direct gap lies at the zone-boundary point k = (0.5, 0, 0.5). Here k is in the reciprocal axes of the conventional cell."], "on_the_method": {"known_error": "On compounds with a large volume per atom in our tests, it missed measured formation enthalpies by 0.06 eV per atom and volumes by 1.7% on average. Its competing phases and elements may have used any of our builds. Put on one zero, their energies agreed within 0.13 meV per atom in nine of ten, but about one magnetic run in fifty ended in another state."}}, "run_times": {"relaxation_and_ground_state": ["The learned potential PET-MAD, first guess at the structure, which DFT may not use (12 atoms): 14 s on 4 vCPUs (Intel Xeon).", "Our DFT code, r²SCAN+rVV10 single point, 3 runs (12 atoms): from 7 s (15 k-points) to 13 s (24 k-points, spin-polarised) on 4 vCPUs (AMD EPYC), summing to 33 s.", "Our DFT code, r²SCAN+rVV10 relaxation, 2 runs (12 atoms): 12 s (72 k-points, 2 steps) and 20 s (24 k-points, 7 steps) on 16 vCPUs (Intel Xeon).", "Our DFT code, r²SCAN+rVV10 relaxation (12 atoms, 15 k-points, 7 steps): 17 s on 4 vCPUs (AMD EPYC).", "Our DFT code, r²SCAN+rVV10 single point with band energies, 3 runs (12 atoms, 24 k-points): from 14 s (bands at 24 k-points) to 24 s (bands at 41 k-points) on 16 vCPUs (Intel Xeon), summing to 59 s.", "Our DFT code, r²SCAN+rVV10 single point with band energies (12 atoms, 24 k-points, bands at 6 k-points): 9 s on 4 vCPUs (AMD EPYC).", "Our DFT code, r²SCAN+rVV10+SOC single point with band energies, 2 runs (12 atoms, 15 k-points): 25 s (with a search for the band edges over many further k-points) and 45 s (bands at 12 k-points) on 16 vCPUs.", "Together these used 48 vCPU-minutes."]}}